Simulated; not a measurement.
{"formula": "Hf8C2O", "space_group": "C2/m", "property": "electric field gradients and quadrupole couplings", "method": {"name": "r²SCAN", "program": "dft", "known_error": "In our tests on 74 crystals, 83 quadrupole couplings of various elements lay typically 10% from the measured ones, and within 25% four times in five, though small ones can be far off."}, "notes": ["The gradients are for atoms at rest. Vzz is the tensor's principal value of largest size. A coupling is the size of eQVzz/h, for the isotope's tabulated quadrupole moment Q (Stone, IAEA, INDC(NDS)-0833, 2021). A site's number counts its element's sites in the structure's order.", "Spin–orbit coupling is left out, which can move the gradients at and beside Hf. In our tests it moved some heavy elements' by next to nothing, and Bi's in Bi₂Se₃ by over half."], "caution": "Some of these results are doubtful; see the notes after them.", "values": {"sites": {"Hf1": {"Vzz_1e21_V_per_m2": -30.9, "asymmetry": 0.28, "isotope": "177Hf", "quadrupole_coupling_size_MHz": 2522, "highest_NQR_line_MHz": 536}, "Hf2": {"Vzz_1e21_V_per_m2": 18.5, "asymmetry": 0.59, "isotope": "177Hf", "quadrupole_coupling_size_MHz": 1510, "highest_NQR_line_MHz": 312}, "Hf3": {"Vzz_1e21_V_per_m2": -27.2, "asymmetry": 0.13, "isotope": "177Hf", "quadrupole_coupling_size_MHz": 2218, "highest_NQR_line_MHz": 474}, "C": {"Vzz_1e21_V_per_m2": 1.68, "asymmetry": 0.1}, "O": {"Vzz_1e21_V_per_m2": -1.76, "asymmetry": 0.1, "Vzz_axis": "along c", "isotope": "17O", "quadrupole_coupling_size_MHz": 1.09, "highest_NQR_line_MHz": 0.327}}}, "structure": {"cell": {"a": 10.23, "b": 7.636, "c": 4.873, "beta": 90.62}, "sites": [["Hf", "4i", 0.1752, 0, 0.7378], ["Hf", "4i", 0.3899, 0, 0.2471], ["Hf", "8j", 0.105, 0.2114, 0.2421], ["C", "4i", 0.3871, 0, 0.7451], ["O", "2a", 0, 0, 0]], "relaxed_in": "r²SCAN", "starting_structure": "a calculated one from the Alexandria database"}, "ground_state": {"method": "r²SCAN", "program": "dft", "energy_above_hull_meV_per_atom": 84, "magnetic_order": "none"}, "notes_on_the_results": {"notes": ["By Löwdin's projections, O's p orbital along the axis of Vzz holds 1.66 electrons, and the two across it 1.63 each on average. These counts move charge from anions to cations, so they compare only between sites with like neighbours, and to about 0.03 electron. In our tests an imbalance of under 0.2 electron followed the gradient poorly.", "At Hf1, Hf2, Hf3 and C, a coarser mesh of k-points may change the gradient by up to a quarter, or by 0.04 × 10²¹ V/m² where it is small."]}, "run_times": {"this_property": ["r²SCAN single point with electric field gradients, 2 runs (11 atoms): 20 s (480 k-points) and 44 s (1,100 k-points) on 16 vCPUs (AMD EPYC).", "r²SCAN single point (11 atoms, 480 k-points): 26 s on 16 vCPUs (AMD EPYC).", "Together these used 24 vCPU-minutes."]}}